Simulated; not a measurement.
{"property": "how strain changes a hop's barrier", "host": "monoclinic HfO2", "formula": "HfO2", "defect": "Sn on a site of Hf paired with a vacancy of Hf", "symbol": "Sn_Hf–v_Hf", "method": "Plane-wave PAW DFT, in a supercell of 144 sites with one k-point away from Γ, Gaussian smearing of 0.01 eV and no symmetry, at 0 K and without vibrations, dispersion or spin–orbit coupling. The starts are the lowest form and the highest saddle of the lowest path for long-range travel that a search with elastic bands had found in r²SCAN, without strain and with an older build. That path keeps the vacancy within 5.2 Å of the guest. r²SCAN relaxed the atoms to 0.005 eV/Å without strain, and to 0.01 at each strain of the series. The saddle, to twice those forces, came from a minimum-mode search that tested its curvature and order once but not its ends, and was mostly followed by relaxations across that mode and our own Newton steps along it. HSE06 and PBEsol each moved the atoms again, without strain. Each method has its own lattice and elastic constants, and its cutoff's middle is 570 eV in r²SCAN, 510 eV in HSE06 and 510 eV in PBEsol. Each relaxed cell was searched for lower electronic states. A strained one starts from the unstrained structure and magnetic order, so another form may come lower under strain. Dipoles come from the stress less the perfect supercell's, averaged over the defect's own symmetry. Charged formation energies have Kumagai and Oba's correction, with r²SCAN's static permittivity and its slope in the strain. Their dipoles take the band edge's own slope, in place of the program's estimated offset. A barrier is a plain difference of energies.", "known_error": "This kind missed its check against measurements. The main methods missed five measured migration volumes, all small, by 93% of their mean size on average. Only one was in a host with a gap, germanium, where r²SCAN has the right sign but over twice the size. No saddle's anisotropy was checked. A migration volume can depend on the supercell's size, mostly in oxides and Ge. In r²SCAN a larger supercell changed 13 of 77 migration volumes by over 10% and 0.5 Å³, with a median of 19% among those. Ten of them were among the 32 in oxides, and two among the five in Ge.", "definitions": "Strain and stress are positive in tension. The conventional cell's a lies along x and its b in the plane of x and y, and tensors are listed as xx, yy, zz, yz, xz and xy. The elastic dipole is minus the formation energy's slope in the strain, with the atoms' chemical potentials fixed. The relaxation volume is that energy's slope in the pressure, where 1 Å³ is 6.24 meV/GPa. It's the crystal's change of volume at a fixed number of sites. An atom's listed neighbours are only its nearest, and may leave out bonds that are over about a tenth longer. So these volumes and the series leave out the new site that a vacancy's atom may take elsewhere, which its formation volume and enthalpy would include. A charged defect's values depend on where its electrons go, and have the Fermi level tied to the valence band's top unless they name the conduction band. Where a strain splits either edge, dipoles and slopes take its mean. The barrier is the saddle's energy over the lowest form's, which needn't lie beside it, and leaves out the defect's formation. The migration dipole is the saddle's less the mean over the lowest form's orientations, and a positive migration volume means that pressure raises the barrier. Under biaxial strain the crystal is a film on the named plane with a free face, and under uniaxial stress a bar along the named direction with free sides, both by linear elasticity.", "notes": ["Another form lay within 0.15 eV of the lowest, and could fall below it under strain.", "This charge needn't be the stable one at a given Fermi level.", "The series changes the barrier by more than the margin at which the search met another saddle on this path and another path's top. No such rival was strained, so at the larger strains this needn't be the barrier to travel.", "Without strain, one such path runs only along one line, or any equivalent one, and the search found none as low that spreads further.", "In r²SCAN the correction for the charge's images gives +4 Å³ of the relaxation volume of the lowest form, which is less sure for that.", "In r²SCAN the correction for the charge's images gives +4 Å³ of the relaxation volume of the saddle, which is less sure for that."], "host_crystal": {"space_group": "P2_1/c", "a_b_c_Å": {"r²SCAN": [5.113, 5.182, 5.295], "HSE06": [5.127, 5.174, 5.302], "PBEsol": [5.096, 5.177, 5.271]}, "β_in_r²SCAN_degrees": 99.5, "volume_per_atom_Å3": {"r²SCAN": 11.53, "HSE06": 11.56, "PBEsol": 11.43}, "bulk_modulus_GPa": {"r²SCAN": 195, "HSE06": 209, "PBEsol": 185}, "elastic_constants_in_r²SCAN_GPa": {"C11": 346, "C12": 180, "C13": 97, "C15": 48, "C22": 431, "C23": 173, "C25": -9, "C33": 280, "C35": 8, "C44": 96, "C46": -11, "C55": 100, "C66": 142}, "band_gap_eV": {"r²SCAN": 4.59, "HSE06": 5.72, "PBEsol": 3.97}, "gap_under_pressure_meV_per_GPa": {"r²SCAN": 5.4, "HSE06": 0.4, "PBEsol": 9.3}}, "lowest_form": {"charge": -4, "net_spin_μB": 0, "structure_in_r²SCAN": {"point_group_within_0.1_Å": "1", "in_words": "One Sn has 6 O at 2.01 to 2.22 Å, and lies on a site of Hf, which in the perfect crystal has 7 neighbours at a mean 2.15 Å. A site of Hf, which in the perfect crystal has 7 neighbours at a mean 2.15 Å, is empty, with 2 O at 2.15 to 2.17 Å and 5 O at 2.34 to 2.51 Å from its middle.", "nearest_atoms_Å": ["Sn -0.20 1.50 1.33", "O -1.02 0.27 -0.04", "O 1.54 0.50 1.56", "O 0.89 3.04 0.56", "O -1.78 2.62 2.21", "O 0.52 2.18 3.21", "O 1.36 -3.16 -2.03", "O 2.07 -0.41 -1.06", "O -1.29 -0.04 2.51", "O -0.53 0.09 -2.89", "O 0.88 -2.12 0.84", "O -1.58 -2.73 -0.20", "O -1.09 -2.65 -3.11"]}, "Bader_charges_and_volumes_in_r²SCAN": "Sn +2.59 e and 9.8 Å³; the perfect host's Hf +2.73 e and 9.8 Å³; the perfect host's O -1.36 e and 12.4 Å³", "elastic_dipole_eV": {"r²SCAN": [23.5, 7.7, 7.7, -1.7, 0.1, -2.5], "HSE06": [23.5, 8.9, 5.9, -1.9, 0.4, -3.0], "PBEsol": [24.4, 7.3, 10.4, -1.4, -0.4, -2.1]}, "relaxation_volume_Å3": {"r²SCAN": 11.7, "HSE06": 10.2, "PBEsol": 14.1}, "relaxation_volume_with_the_Fermi_level_at_the_conduction_band_Å3": {"r²SCAN": 8.2, "HSE06": 10.0, "PBEsol": 8.1}}, "saddle": {"charge": -4, "net_spin_μB": 0, "structure_in_r²SCAN": {"point_group_within_0.1_Å": "1", "in_words": "One Sn lies between the sites, with 3 O at 1.88 to 1.99 Å and 1 O at 2.16 Å. A site of Hf, which in the perfect crystal has 7 neighbours at a mean 2.15 Å, is empty, with 7 O at 2.09 to 2.57 Å from its middle. A site of Hf, which in the perfect crystal has 7 neighbours at a mean 2.15 Å, is empty, with 7 O at 2.15 to 2.56 Å from its middle. The host's other largest moves are O by 0.48 Å, O by 0.39 Å, O by 0.39 Å and O by 0.38 Å.", "nearest_atoms_Å": ["Sn 0.45 0.21 -0.18", "O -1.42 0.13 0.00", "O 2.00 -0.66 -1.00", "O 1.57 0.46 1.44", "O 0.69 3.01 0.67", "O 1.14 -3.31 -1.89", "O 1.04 1.72 -1.60", "O 0.69 -1.94 0.88", "O -0.74 -0.04 -2.65", "O 0.28 2.03 3.49", "O -1.75 -2.78 -0.12", "O -2.20 2.64 2.50", "O -1.66 -0.29 2.63", "O -1.28 -2.75 -2.97", "O -1.77 2.61 -0.45"]}, "Bader_charges_and_volumes_in_r²SCAN": "Sn +2.49 e and 11.6 Å³", "elastic_dipole_eV": {"r²SCAN": [35.6, 9.8, -4.3, -0.6, 2.5, -6.9], "HSE06": [35.3, 11.6, -7.4, 0.0, 2.6, -7.0], "PBEsol": [36.2, 8.5, 0.7, -0.7, 1.7, -6.6]}, "relaxation_volume_Å3": {"r²SCAN": 10.4, "HSE06": 8.9, "PBEsol": 13.7}, "relaxation_volume_with_the_Fermi_level_at_the_conduction_band_Å3": {"r²SCAN": 6.9, "HSE06": 8.7, "PBEsol": 7.8}}, "hop": {"largest_moves_between_its_ends": "Sn by (0.4, -2.9, -2.6) Å", "migration_dipole_eV": {"r²SCAN": [12.2, 2.2, -11.9, -0.6, 2.4, -6.9], "HSE06": [11.9, 2.7, -13.3, 0.0, 2.2, -7.0], "PBEsol": [11.9, 1.3, -9.6, -0.7, 2.1, -6.6]}, "migration_volume_Å3": {"r²SCAN": -1.2, "HSE06": -1.2, "PBEsol": -0.3}, "slopes_of_the_barrier": {"meV_per_%_of_biaxial_strain": {"(0 0 1)": {"r²SCAN": -250, "HSE06": -261, "PBEsol": -215}}, "meV_per_%_of_strain_under_uniaxial_stress": {"[1 0 0]": {"r²SCAN": -111, "HSE06": -114, "PBEsol": -112}}}, "classical_rates_with_an_assumed_prefactor_of_1e13_per_s": {"at_400_°C": {"log10_of_hops_per_s": {"r²SCAN": -8.3, "HSE06": -8.3, "PBEsol": -6.9}, "factor_at_1_GPa_of_pressure": {"r²SCAN": 1.1, "HSE06": 1.1, "PBEsol": 1.0}, "range_of_the_methods_in_decades": 1.4}, "at_1000_°C": {"log10_of_hops_per_s": {"r²SCAN": 1.7, "HSE06": 1.7, "PBEsol": 2.5}, "factor_at_1_GPa_of_pressure": {"r²SCAN": 1.1, "HSE06": 1.1, "PBEsol": 1.0}, "range_of_the_methods_in_decades": 0.7}}}, "agreement_of_the_methods": "Each of the defect's volumes and slopes has 3 methods. Of the 7 that aren't close to zero, they agree on every sign, and their range is a median 20% of the largest size.", "series_in_r²SCAN": {"hydrostatic_pressure": {"volume_change_%": [-1.5, 0.0, 1.5], "pressure_GPa": [2.81, 0.0, -3.03], "lowest_form": {"mean_distance_from_Sn_to_its_6_nearest_O_Å": [2.088, 2.091, 2.095], "mean_distance_from_an_empty_site_of_Hf_to_its_neighbours_Å": [2.333, 2.35, 2.37]}, "saddle": {"mean_distance_from_Sn_to_its_3_nearest_O_Å": [1.933, 1.938, 1.945], "mean_distance_from_an_empty_site_of_Hf_to_its_neighbours_Å": [2.298, 2.312, 2.327]}, "barrier_eV": [2.837, 2.847, 2.875]}, "biaxial_strain_on_(0 0 1)": {"strain_%": [-2.0, -1.0, 0.0, 1.0, 2.0], "stress_GPa": [-8.93, -4.41, 0.0, 4.25, 8.31], "volume_change_per_unit_strain": 1.05, "lowest_form": {"mean_distance_from_Sn_to_its_6_nearest_O_Å": [2.069, 2.08, 2.091, 2.103, 2.115], "mean_distance_from_an_empty_site_of_Hf_to_its_neighbours_Å": [2.309, 2.33, 2.35, 2.37, 2.39]}, "saddle": {"mean_distance_from_Sn_to_its_3_nearest_O_Å": [1.938, 1.937, 1.938, 1.944, 1.952], "mean_distance_from_an_empty_site_of_Hf_to_its_neighbours_Å": [2.285, 2.299, 2.312, 2.325, 2.338]}, "barrier_eV": [3.383, 3.104, 2.847, 2.6, 2.356]}, "uniaxial_stress_along_[1 0 0]": {"strain_%": [-1.0, 0.0, 1.0], "stress_GPa": [-2.36, 0.0, 2.48], "volume_change_per_unit_strain": 0.52, "lowest_form": {"mean_distance_from_Sn_to_its_6_nearest_O_Å": [2.089, 2.091, 2.093], "mean_distance_from_an_empty_site_of_Hf_to_its_neighbours_Å": [2.347, 2.35, 2.354]}, "saddle": {"mean_distance_from_Sn_to_its_3_nearest_O_Å": [1.935, 1.938, 1.942], "mean_distance_from_an_empty_site_of_Hf_to_its_neighbours_Å": [2.31, 2.312, 2.316]}, "barrier_eV": [2.96, 2.847, 2.737]}}, "run_times": ["r²SCAN relaxation and search for lower states of the perfect supercell, in the DFT code (144 atoms): 178 s on 16 vCPUs (AMD EPYC).", "r²SCAN relaxation and search for lower states, in the DFT code (143 atoms): 168 s on 16 vCPUs (AMD EPYC).", "r²SCAN relaxations and searches for lower states under strain of the perfect supercell, in the DFT code, 3 runs (144 atoms): 237 to 475 s each on 16 vCPUs (AMD EPYC).", "r²SCAN relaxations and searches for lower states under strain, in the DFT code (143 atoms): 1,691 s on 16 vCPUs (AMD EPYC).", "r²SCAN saddle search and search for lower states, in the DFT code (143 atoms): 568 s on 16 vCPUs (AMD EPYC).", "r²SCAN saddle searches and searches for lower states under strain, in the DFT code (143 atoms): 1,956 s on 16 vCPUs (AMD EPYC).", "HSE06 relaxation and search for lower states of the perfect supercell, in the DFT code (144 atoms): 42 s on one H200.", "HSE06 relaxation and search for lower states, in the DFT code (143 atoms): 41 s on one H100.", "HSE06 saddle search and search for lower states, in the DFT code (143 atoms): 48 s on one H200.", "PBEsol relaxation and search for lower states of the perfect supercell, in the DFT code (144 atoms): 105 s on 8 vCPUs (AMD EPYC).", "PBEsol relaxation and search for lower states, in the DFT code (143 atoms): 183 s on 8 vCPUs (Intel Xeon).", "PBEsol saddle search and search for lower states, in the DFT code (143 atoms): 306 s on 8 vCPUs (AMD EPYC)."]}